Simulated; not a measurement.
{"material": "AlN with Mg on 37.5% of the cation sites and W on 12.5% of the cation sites, stress-free", "series": ["AlN with 3n Mg on cation sites and n W on cation sites, in a cell of 48 formula units, stress-free: the number n changes"], "method": "Plane-wave PAW DFT in our DFT code, with static nuclei, in a neutral periodic cell of 48 formula units, Al24Mg18W6N48. Structures were searched with the learned potential PET-MAD, which also proposed the steps, and relaxed on r²SCAN+rVV10's forces at the k-point (¼, ¼, ¼). Values in r²SCAN, PBEsol and LDA are each relaxed again in that functional, on its own lattice, and HSE06's are single points on the r²SCAN+rVV10 structures. Energies, gaps and charges are taken on four k-points that include Γ, after a search for lower electronic states, which also tries spin in the main method, and in the others if the gap is narrow. A gap is between the last filled and the first empty level there, a defect's included. The smooth cutoff is centred at 570 eV, or 510 eV in HSE06. The cell's size and c/a are free, and it keeps its hexagonal shape. The cations are in one fixed quasi-random arrangement. Coordinations are Hoppe's effective ones, with their weighted bond lengths. The dopants' and vacancies' sites aren't searched again in the reversed state, so it can differ in energy. Uniform reversal is a climbing elastic band on which the columns of atoms along c are held in step. The atoms are otherwise free. A barrier is its top over the starting state. That top wasn't tested for a second unstable direction, so a lower way may lie beside it. The polarisation is half the charge that a reversal moves along c, by Berry phases. Those phases, and the images' and the reversed state's energies, are at (¼, ¼, ¼). The steepest slope is the field along c at which the band's own path would run downhill throughout. Nothing is relaxed in a field, so it only estimates the intrinsic coercive field. Real films switch by nuclei and moving walls, at lower fields. The free path holds no atoms, and its barrier depends on the cell's size. It was searched with PET-MAD, on which its way between the saddles rests. The other methods have only the saddle that is highest in the main one.", "known_errors": ["The checks against measurements give mean differences, for r²SCAN+rVV10 unless another method is named. Our marks were set beforehand. A value's is in brackets, and changes between compositions or stresses have to be within 50% of their size, with 80% going the right way.", "The polarisation, against the remanent one of AlScN, AlBN, AlYN, AlGdN, GaScN and ZnMgO films: 7% off on 15 values (mark 10%); the changes are 37% off; 6 of 6 go the right way. This met our marks.", "The steepest slope of a uniform reversal's energy against its polarisation, in stress-free cells, against alloy films' coercive fields: 4.0 times as large on 9 values (mark 50%). This missed our marks. In clamped AlScN it's 6 times. Films switch by nuclei and moving walls.", "That slope's relative changes, against those of coercive fields: the changes are 39% off; 12 of 14 go the right way. This met our marks.", "Barriers have no measured values. Other dopants weren't checked, nor the effects of vacancies.", "VASP's r²SCAN+rVV10 differs by 1% on 6 barriers (of 228 meV per formula unit on average).", "In undoped crystals, on 24 barriers (of 409 meV per formula unit on average), the differences from the RPA are 3% for r²SCAN+rVV10, 4% for r²SCAN, 8% for PBEsol, 4% for LDA and 2% for HSE06.", "The free path is searched twice, the second time harder, and the lower sound one is kept. ", "Our DFT code warns that the Berry phases' mesh is coarse, but 2×2×4 k-points changed 7 polarisations by 0.2% at most.", "Another quasi-random arrangement of the dopants changed 12 uniform barriers by 4% on average, and 19 meV per formula unit at most."], "doubts": ["Some of these results are doubtful; see the notes after them."], "starting_state": {"r²SCAN+rVV10": {"a_A": 3.27, "c_A": 4.993, "c_over_a": 1.527, "mean_u": 0.4002, "least_and_most_buckling_of_a_column_A": [0.12, 0.68], "volume_per_cation_site_A3": 23.11, "by_element": {"Al": {"coordination": 3.8, "bond_A": 1.887, "bader_charge_e": 2.49}, "Mg": {"coordination": 3.8, "bond_A": 2.063, "bader_charge_e": 1.7}, "W": {"coordination": 3.9, "bond_A": 1.881, "bader_charge_e": 2.48}, "N": {"coordination": 3.6, "bond_A": 1.932, "bader_charge_e": -2.19}}}, "gap_eV": {"r²SCAN+rVV10": 0.23, "HSE06": 0.88}}, "uniform_reversal": {"by the layered hexagonal structure": {"motion": "Each buckled layer flattens, and buckles the other way.", "barrier_meV_per_formula_unit": {"r²SCAN+rVV10": 41.9, "r²SCAN": 48.1, "HSE06": 49.2}, "no_polarisation": {"r²SCAN+rVV10": "The gap falls under 0.15 eV on this route.", "r²SCAN": "The gap falls under 0.15 eV on this route.", "PBEsol": "The gap falls under 0.15 eV on this route."}, "reversed_state's_energy_meV_per_formula_unit": {"r²SCAN+rVV10": 29.0, "r²SCAN": 28.8, "PBEsol": 26.9}, "r²SCAN+rVV10": {"images": {"energy_meV_per_formula_unit": [0.0, 3.4, 13.7, 25.0, 28.2, 23.7, 17.4, 24.0, 33.7, 41.6, 39.9, 32.5, 29.0], "largest_force_left_eV_per_A": 0.07}}, "top": {"r²SCAN+rVV10": {"a_A": 3.345, "c_A": 4.622, "c_over_a": 1.382, "mean_u": 0.5651, "least_and_most_buckling_of_a_column_A": [-0.41, -0.08], "volume_per_cation_site_A3": 22.39, "by_element": {"Al": {"coordination": 3.8, "bond_A": 1.905, "bader_charge_e": 2.5}, "Mg": {"coordination": 4.0, "bond_A": 2.059, "bader_charge_e": 1.7}, "W": {"coordination": 4.1, "bond_A": 1.913, "bader_charge_e": 2.49}, "N": {"coordination": 3.8, "bond_A": 1.949, "bader_charge_e": -2.2}}, "moment_muB": 1.0}, "gap_eV": {"r²SCAN+rVV10": 0.0, "HSE06": 0.31}}}}, "lowest_free_path_found": {"search": "PET-MAD relaxed 10 paths, towards 1 reversed state. The one that was kept, by its r²SCAN+rVV10 top, began as the route by the layered hexagonal structure, taken as a moving front. It has 2 high summits in PET-MAD, of which r²SCAN+rVV10 refined 1.", "barrier_meV_per_formula_unit": {"r²SCAN+rVV10": 38.4, "r²SCAN": 43.7, "PBEsol": 28.6, "HSE06": 41.8}, "r²SCAN+rVV10": {"barrier_eV_per_cell": 1.84, "barrier_over_the_lowest_uniform_one": 0.92, "columns_at_the_top": {"under a fifth of the way": 0, "on their way": 8, "over four fifths of the way": 16}}, "top": {"r²SCAN+rVV10": {"a_A": 3.342, "c_A": 4.656, "c_over_a": 1.393, "mean_u": 0.566, "least_and_most_buckling_of_a_column_A": [-0.47, 0.01], "volume_per_cation_site_A3": 22.52, "by_element": {"Al": {"coordination": 3.8, "bond_A": 1.903, "bader_charge_e": 2.5}, "Mg": {"coordination": 3.9, "bond_A": 2.064, "bader_charge_e": 1.7}, "W": {"coordination": 4.0, "bond_A": 1.903, "bader_charge_e": 2.5}, "N": {"coordination": 3.7, "bond_A": 1.946, "bader_charge_e": -2.2}}}, "gap_eV": {"r²SCAN+rVV10": 0.0, "HSE06": 0.43}}}, "changes": {"from": "AlN, stress-free", "the barrier to uniform reversal by the layered hexagonal structure, in meV per formula unit": {"r²SCAN+rVV10": -184.3, "r²SCAN": -186.7, "HSE06": -174.4, "methods_agree_on_the_sign": "yes among these, but there is no value in LDA"}, "the barrier on the lowest free path found, in meV per formula unit": {"r²SCAN+rVV10": -56.6, "r²SCAN": -47.7, "PBEsol": -63.9, "HSE06": -50.2, "methods_agree_on_the_sign": "yes among these, but there is no value in LDA"}}, "r²SCAN+rVV10_structure_at_the_top_by_the_layered_hexagonal_structure": {"cell_A": [[10.034, 0.0, 0.0], [0.0, 11.586, 0.0], [0.0, 0.0, 9.245]], "fractional_positions": {"Al": "0.0006 0.0056 0.9741; 0.1536 0.2452 0.9534; 0.9948 0.0007 0.4386; 0.1603 0.2427 0.4615; 0.9877 0.1630 0.7037; 0.1547 0.4109 0.6841; 0.9999 0.6737 0.1910; 0.9885 0.5021 0.4722; 0.9894 0.6610 0.7144; 0.3361 0.1717 0.1864; 0.5064 0.4144 0.2079; 0.5037 0.2433 0.4393; 0.5052 0.9219 0.2181; 0.5160 0.9169 0.6892; 0.8372 0.2510 0.9640; 0.6757 0.9982 0.4393; 0.8363 0.2559 0.4412; 0.6795 0.1625 0.6914; 0.8360 0.4073 0.7107; 0.6727 0.5026 0.9626; 0.8387 0.9077 0.2199; 0.6768 0.5048 0.4516; 0.8335 0.7417 0.4533; 0.6647 0.6797 0.7186", "Mg": "0.9961 0.1637 0.2083; 0.9888 0.4959 0.9453; 0.1615 0.7516 0.9828; 0.1715 0.9190 0.1997; 0.1552 0.7496 0.4522; 0.3381 0.0049 0.9848; 0.5116 0.2496 0.9775; 0.3373 0.0041 0.4502; 0.5033 0.7539 0.9717; 0.3325 0.6766 0.2446; 0.3329 0.5000 0.4566; 0.5087 0.7513 0.4509; 0.3368 0.6825 0.6951; 0.6750 0.1676 0.2228; 0.8268 0.4212 0.1985; 0.8339 0.7448 0.9628; 0.6634 0.6698 0.1935; 0.8307 0.9092 0.6999", "W": "0.1601 0.4129 0.2230; 0.1544 0.9189 0.7293; 0.3336 0.1689 0.7294; 0.5019 0.4089 0.7109; 0.3291 0.4935 0.9766; 0.6758 0.0049 0.9686", "N": "0.9948 0.9945 0.2367; 0.1779 0.2493 0.2501; 0.9975 0.1649 0.4973; 0.1547 0.4054 0.4789; 0.9966 0.0049 0.7556; 0.1592 0.2472 0.7377; 0.9988 0.1689 0.9814; 0.1590 0.4025 0.0083; 0.0112 0.5044 0.2561; 0.1555 0.7498 0.2256; 0.9872 0.6585 0.5054; 0.1559 0.9375 0.5210; 0.0025 0.4893 0.7271; 0.1466 0.7609 0.7395; 0.0002 0.6573 0.9879; 0.1634 0.9294 0.9609; 0.3468 0.0170 0.2257; 0.4882 0.2564 0.2408; 0.3365 0.1874 0.5213; 0.5096 0.4024 0.5089; 0.3404 0.0094 0.7396; 0.5112 0.2437 0.7501; 0.3228 0.1842 0.9742; 0.5033 0.4262 0.9878; 0.3314 0.4843 0.2228; 0.4985 0.7662 0.2241; 0.3318 0.6649 0.4817; 0.5164 0.9322 0.4901; 0.3243 0.4672 0.7563; 0.5074 0.7668 0.7458; 0.3310 0.6450 0.9754; 0.5171 0.9328 0.9957; 0.6749 0.9919 0.2320; 0.8396 0.2573 0.2430; 0.6681 0.1676 0.4860; 0.8287 0.4138 0.5038; 0.6630 0.0101 0.7545; 0.8311 0.2446 0.7444; 0.6817 0.1639 0.9939; 0.8183 0.4085 0.9733; 0.6507 0.4971 0.2505; 0.8416 0.7476 0.2466; 0.6775 0.6562 0.5131; 0.8355 0.9171 0.4792; 0.6579 0.4870 0.7428; 0.8330 0.7403 0.7407; 0.6652 0.6547 0.9717; 0.8370 0.9251 0.9981"}}, "notes_on_the_results": {"doubts": ["In LDA, the reversed state of the route by the layered hexagonal structure flattened into the non-polar layered structure. It ended with a mean buckling of -0.01 Å the reversed way, 24 columns flat, and its atoms 0.13 Å rms sideways from their sites.", "In images of the route by the layered hexagonal structure, our DFT code warned of changed_order and lower_state_not_reached.", "The search for electronic states lowered the top of the route by the layered hexagonal structure by 0.08 eV a cell in r²SCAN+rVV10, 0.10 eV a cell in r²SCAN, 0.07 eV a cell in PBEsol and 0.21 eV a cell in HSE06. The lower energy is used, but the atoms weren't relaxed again in that state.", "In r²SCAN+rVV10 the top of the route by the layered hexagonal structure has almost no gap, for which these k-points are few.", "In the r²SCAN+rVV10 relaxation's own k-point and electronic state, the top of the route by the layered hexagonal structure lies at 44.5 meV per formula unit, and not 41.9.", "In LDA no saddle was found near the free path's top, so it has no value there.", "In r²SCAN+rVV10 the free path's top has almost no gap, for which these k-points are few."]}, "run_times": ["one route's r²SCAN+rVV10 relaxations and elastic bands in our DFT code, with starts and steps from PET-MAD (96 atoms): 1,744 s on 8 vCPUs (AMD EPYC 9755).", "a search for paths with PET-MAD, and its r²SCAN+rVV10 saddles in our DFT code, 2 runs (96 atoms): 2,027 to 5,184 s each on 16 vCPUs (Intel Xeon 6975P-C).", "r²SCAN+rVV10 single points in our DFT code, with a search for lower electronic states and Bader charges (96 atoms): 2,131 s on 8 vCPUs (AMD EPYC 9755).", "the phases, bands and saddle relaxed again in r²SCAN, in our DFT code, with steps from PET-MAD (96 atoms): 1,295 s on 8 vCPUs (AMD EPYC 9755).", "r²SCAN single points in our DFT code, with a search for lower electronic states (96 atoms): 1,788 s on 8 vCPUs (AMD EPYC 9755).", "the phases, bands and saddle relaxed again in PBEsol, in our DFT code, with steps from PET-MAD (96 atoms): 1,268 s on 8 vCPUs (AMD EPYC 9755).", "PBEsol single points in our DFT code, with a search for lower electronic states (96 atoms): 1,630 s on 8 vCPUs (AMD EPYC 9755).", "the phases, bands and saddle relaxed again in LDA, in our DFT code, with steps from PET-MAD (96 atoms): 798 s on 8 vCPUs (AMD EPYC 9755).", "LDA single points in our DFT code, with a search for lower electronic states (96 atoms): 449 s on 8 vCPUs (AMD EPYC 9755).", "HSE06 single points in our DFT code, with a search for lower electronic states (96 atoms): 185 s on one H100.", "r²SCAN+rVV10 single points in our DFT code, with a search for lower electronic states and Berry phases (96 atoms): 3,284 s on 8 vCPUs (AMD EPYC 9755).", "r²SCAN single points in our DFT code, with a search for lower electronic states and Berry phases (96 atoms): 2,641 s on 8 vCPUs (AMD EPYC 9755).", "PBEsol single points in our DFT code, with a search for lower electronic states and Berry phases (96 atoms): 2,028 s on 8 vCPUs (AMD EPYC 9755)."]}